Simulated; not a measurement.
{"formula": "LaBiO4", "space_group": "C2/c", "property": "point defect", "of": {"defect": "interstitial H"}, "method": {"name": "DD-RSH-CAM supercell at one k-point, with the atoms held where r²SCAN left them after a search in PBEsol, and corrected for its size", "program": "VASP 6.6.1, with our DFT code for the band gap and the permittivities, and pydefect 0.10.1 for the correction", "known_error": "This sort of defect wasn't checked systematically, but donors' levels deeper than 0.1 eV were 0.4 eV from measured ones on average, and anion vacancies' 0.2 eV."}, "notes": ["Charges from +1 to −1 were calculated, in a supercell of 60 atoms whose images lie 10.5 Å apart. There, at one mean-value k-point, away from Γ, VASP relaxed twelve defect structures with PBEsol, and then, with r²SCAN, the best at each charge that the defect held. A relaxation stops, often at its first step in the second functional, once it is predicted to gain under 4 meV more in the first or 8 meV in the second, and that gain is counted. One that runs out of steps may have up to 50 meV left. The size correction (after Kumagai and Oba) uses a static permittivity of 14 to 22 by axis.", "VASP then ran DD-RSH-CAM on two of the defect's structures and on the perfect cell, with the atoms held. Those are the states that were stable in r²SCAN or might become so, and the hybrid hasn't tested any other charge. The valence-band top is the perfect cell's highest level, moved by r²SCAN's step from its k-point to the true top, and the gap of 3.4 eV is DD-RSH-CAM's by our DFT code. These values leave out spin–orbit coupling, which widens the ground state's gap by 0.03 eV. DD-RSH-CAM's share of exact exchange falls from 100% at short range to 20% at long range, which is the inverse of the crystal's electronic permittivity, and is half way between at 0.4 Å.", "Only its likeliest places were calculated, so a lower one may have been missed. Only the nearest neighbours are listed, so longer bonds may be left out.", "In our tests on nine oxides of Zn, Cd or main-group metals, DD-RSH-CAM's gap was always wider than the measured one, by 0.7 eV on average. So this gap may be too wide, and levels may lie nearer one edge or both than is given.", "The remaining notes are on the crystal's structure and ground state.", "The gap in r²SCAN is typically 20 to 30% too narrow, by our tests."], "caution": "Some of these results are doubtful; see the notes after them.", "structure": {"cell": {"a": 7.433, "b": 11.575, "c": 5.333, "beta": 128.98}, "sites": [["La", "4e", 0, 0.139, 0.25], ["Bi", "4e", 0, 0.5952, 0.25], ["O", "8f", 0.159, 0.2882, 0.6624], ["O", "8f", 0.2306, 0.4706, 0.2215]], "relaxed_in": "r²SCAN", "starting_structure": "a calculated one from the Open Quantum Materials Database"}, "values": {"host_band_gap_eV": 3.43, "stable_charges": null, "transition_levels": [{"charges": "+1/-1", "above_valence_band_eV": null, "below_conduction_band_eV": null}]}, "ground_state": {"method": "r²SCAN", "program": "our DFT code", "energy_above_hull_meV_per_atom": 18, "magnetic_order": "none"}, "notes_on_the_results": {"notes": ["As the Fermi level rises through the gap, the defect's charge seems to go from +1 to −1. (+1/−1) isn't settled: at a charge of 0, the search for a trapped electron found only one that has at most a quarter of its orbital on any one atom, and whose depth this method can't give. Such a carrier can still be a small polaron that one atom shares with its neighbours. By r²SCAN or r²SCAN+rVV10, with the self-interaction taken out, most that we examined had over two thirds of their orbital on seven atoms. Whatever that state's energy, the charges +1 and −1 cross 2.97 eV above the valence-band top and 0.46 eV below the conduction-band bottom, so the donor level is at least that deep. The charge of −1 may not be stable at all, since the state at a charge of 0 may lie lower.", "Counting from the valence-band top, the study from r²SCAN's energies, in HSE06's gap of 2.5 eV, has (+1/−1) unsettled at 2.27 eV.", "At a charge of +1, it has 1 O at 1.08 Å. At a charge of −1, it has 1 O at 1.01 Å.", "The remaining notes are on the crystal's structure and ground state.", "The crystal lies 18 meV per atom above another structure of this formula, one from our own calculations in space group P2_1/c."]}, "run_times": {"this_property": ["Our DFT code, r²SCAN DFPT permittivity and Born charges with their ground state (12 atoms, 90 k-points, further k-points of its own for the field's response): 47 s on 16 vCPUs (AMD EPYC).", "Our DFT code, RPA@r²SCAN dielectric matrix at one q-point with its ground state (12 atoms, 4 k-points, 744 empty bands, 150 eV screening cutoff): 17 s on 16 vCPUs (AMD EPYC).", "Our DFT code, DD-RSH-CAM single point (12 atoms, 90 k-points): 78 s on 16 vCPUs (AMD EPYC).", "Our DFT code, DD-RSH-CAM's screened stand-in single point with band energies (12 atoms, 90 k-points, bands at 1 k-point): 2.0 min on 16 vCPUs (AMD EPYC).", "Our DFT code, r²SCAN single point (12 atoms, 48 k-points): 10 s on 4 vCPUs (AMD EPYC).", "Our DFT code, HSE06 single point with band energies (12 atoms, 90 k-points, bands at 1 k-point): 98 s on 16 vCPUs (AMD EPYC).", "Our DFT code, r²SCAN single point with band energies (12 atoms, 128 k-points, bands at 4 k-points): 13 s on 4 vCPUs (AMD EPYC).", "Our DFT code, r²SCAN DFPT Γ-point phonons, permittivity and Born charges with their ground state (12 atoms, 90 k-points, further k-points of its own for the field's response): 91 s on 16 vCPUs (AMD EPYC).", "pydefect, finite-size charge corrections, 20 runs: 2 to 5 s each on 4 vCPUs, summing to 61 s.", "Its runs, timed or not, include those on the perfect crystal, and the semilocal search for the defect's structures."]}}